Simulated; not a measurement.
{"formula": "RhPt3", "space_group": "Pm-3m", "property": "magnetic moments under pressure", "method": {"name": "r²SCAN, from cells of slightly less and more volume with the shape and atoms relaxed, at 0 K", "program": "our DFT code", "known_error": "In our tests of r²SCAN on three strongly magnetic metals, the net moment's fall with pressure was within 12% of the measured one in two of them, but three times too small in YFe₂, and in 29 crystals whose d ln m/d ln V was 1 or more, another meta-GGA found no magnetic order in half, and typically differed by a factor of two in the rest."}, "notes": ["The values leave out spin–orbit coupling.", "The remaining notes are on the crystal's structure and ground state.", "The magnetic orders were compared without spin–orbit coupling, which is strong on Rh, and can change which is lowest."], "caution": "The crystal's structure or ground state is in some doubt; see the notes after the results.", "values": {"log_moment_slope_with_log_volume": 9.15, "hydrostatic_bulk_modulus_GPa": 242}, "structure": {"cell": {"a": 3.913}, "sites": [["Rh", "1a", 0, 0, 0], ["Pt", "3c", 0, 0.5, 0.5]], "relaxed_in": "r²SCAN", "starting_structure": "a calculated one from the Materials Project"}, "ground_state": {"method": "r²SCAN", "program": "our DFT code", "energy_above_hull_meV_per_atom": 10, "magnetic_order": "ferromagnetic"}, "repeats": [{"of": "a calculation under pressure", "report": ["This is VASP's calculation of the response to pressure, in r²SCAN, after the crystal was relaxed again.", "Under pressure: with 2% less and more volume (steps of 0.02 in ln V), and the shape and atoms relaxed, in the same magnetic order, the pressure changes by +5.06 and −4.56 GPa, which is a bulk modulus of 241 GPa.", "The integral of the spin density's size, which is 0.58 μB per atom, changes by −18.97% when squeezed and by +14.71% when stretched, so d ln m/d ln V is 8.42. The net moment changes by −0.404 and +0.309 μB per formula unit.", "To allow for noise, this repeat takes a kink 1.5 times as large as a first run would. It may leave a strained cell's shape less fully relaxed."], "run_times": {"this_calculation": ["The learned potential PET-OMat, finite-difference Hessian to precondition DFT's relaxation, 5 runs (4 atoms): 1 to 9 s each on 4 vCPUs (AMD EPYC), summing to 13 s."]}}], "notes_on_the_results": {"notes": ["With 2% less and more volume (steps of 0.02 in ln V), and the shape and atoms relaxed, in the same magnetic order, the pressure changes by +5.11 and −4.58 GPa, which is a bulk modulus of 242 GPa.", "The integral of the spin density's size, which is 0.55 μB per atom, changes by −20.13% when squeezed and by +16.46% when stretched, so d ln m/d ln V is 9.15. The net moment changes by −0.410 and +0.332 μB per formula unit.", "The remaining notes are on the crystal's structure and ground state.", "The crystal lies 10 meV per atom above another structure of this formula, one from the Materials Project in space group I4/mmm.", "DFT often gives a metal weak moments that the real one lacks, so this one's may not be real.", "Spin–orbit coupling takes the ground state's largest spin moment from 0.74 to 0.34 μB."]}, "run_times": {"this_property": ["Our DFT code, r²SCAN relaxation in a fixed cell, 4 runs (4 atoms, 3,456 k-points, spin-polarised, 1 step): 9 to 16 s each on 16 vCPUs (Intel Xeon), summing to 50 s."]}}